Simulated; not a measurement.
{"title": "B in place of Si, by its depth in H-covered 4H-SiC(11-20)", "sort": "surface segregation", "process": "epitaxy on 4H-SiC from the vapour, or its doping, pretreatment or contamination", "equation": "B (deep) + Si (shallow) → B (shallow) + Si (deep)", "surface": "H-covered 4H-SiC(11-20): the unreconstructed a-plane. Each dangling bond bears H.", "series": [{"series": "surface segregation, as the face changes (dopant: B; its sublattice: Si sites; crystal: 4H-SiC; cover: H)", "what_changes": "the face", "here": "(11-20)"}, {"series": "surface segregation, as the dopant changes (its sublattice: Si sites; crystal: 4H-SiC; face: (11-20); cover: H)", "what_changes": "the dopant", "here": "B"}, {"series": "surface segregation, as its sublattice changes (dopant: B; crystal: 4H-SiC; face: (11-20); cover: H)", "what_changes": "its sublattice", "here": "Si sites"}], "method": {"slab": "The slab has 8 atomic layers, and was built at the bulk's r²SCAN+rVV10 lattice constants. Its lowest layer is held, as is the underside's ending of H. The top's reconstruction and cover were chosen, and weren't tested against others. The dopant was relaxed from the lattice's sites, and from those with four neighbours in the lattice also with one bond stretched. No other form, such as an interstitial, was searched for. For this record DFT relaxed all but the 32 held atoms of the slab's 160 (BSi₆₃C₆₄H₃₂), in a periodic cell of 10.65 by 10.07 Å at 90° (1.07 nm²) that is 25 Å high.", "dft": "Plane-wave PAW DFT in our DFT code, with a cutoff of 510 eV (around which the plane waves fade out), a 2×2 mesh of k-points shifted from Γ by 0.5 and 0.5 of a step, Gaussian smearing of 0.02 eV and a dipole correction. Each gas is one molecule in a box, at the same cutoff. Structures were converged on r²SCAN+rVV10's own forces, to 0.03 eV/Å unless a doubt says otherwise, by our optimiser, in which a learned potential only chooses the next point. Each energy is then a single point with a search for lower electronic states, magnetic ones included. The values in HSE06-D3(BJ), rev-vdW-DF2, RPBE and ωB97M-V are such single points on r²SCAN+rVV10's structures, and not those methods' own minima or saddles. RPBE has no dispersion term, so can put a state that dispersion binds, as it does a large adsorbed molecule, far too high.", "search": "Each slab was relaxed by DFT from the built lattice, with no search for rebuilt forms, so a lower form may exist.", "warnings": "The optimiser's points go through the program's interface for dynamics, which can warn of a trajectory's energy whenever the search jumps to an unrelated structure. A real change of electronic state at a given structure shows against its single point, and is then listed as a doubt."}, "known_errors": ["This sort of step missed our check against measurements. Against 6 measured segregation enthalpies on Si(001) and Ge(001), r²SCAN+rVV10 was off by 0.29 eV on average (53% of their mean size), and too low in 4. On the same structures the error was 0.30 eV (53%) in HSE06-D3(BJ), 0.26 eV (47%) in rev-vdW-DF2, 0.28 eV (51%) in RPBE. Of 9 differences over 0.3 eV between those cases, r²SCAN+rVV10 had the right sign in 8, and was off by 0.39 eV (72%) on average. The references are all one laboratory's, from growth that may not have reached equilibrium, and no compound was checked.", "On our structures, mostly of non-metals, VASP's single points repeated 133 of r²SCAN+rVV10's barriers to 0.008 eV on average (1% of their mean size), and 159 reaction energies to 0.012 eV (1%). A finer k-mesh moved such values by under 0.01 eV on average (under 1%), and by 0.17 eV at most.", "Segregation energies can depend more on the k-mesh than that average, where the dopant gives a carrier. A dopant can also give its carrier to the surface's own states, and its energy then needn't have levelled off by the deep reference's layer.", "Energies are electronic ones, extrapolated to no smearing, with no zero-point, thermal or entropy terms and no spin–orbit coupling. They hold for this slab and coverage, and the slab's size wasn't varied for this case."], "doubts": ["Some of these results are doubtful; see the notes after them."], "values": [{"quantity": "segregation energy to the top atomic layer", "definition": "The neutral slab's energy with the B atom there, less that with it in the fifth atomic layer, so it's negative where the shallower site is favoured. There is one B atom to 107 Å² of the face, so neither state is the dilute bulk's. Where a layer has several such sites, the lowest counts. In a covered site the B atom starts bonded to that site's H. A state whose carrier was spread out was also relaxed from the structure and moments of one in which it's trapped.", "eV": {"r²SCAN+rVV10": -0.74, "HSE06-D3(BJ)": -1.02, "rev-vdW-DF2": -0.61, "RPBE": -0.61}, "agreement": "The slab's 3 methods with dispersion agree on the sign, and span 0.41 eV, or 55% of r²SCAN+rVV10's value. RPBE, without dispersion, has the same sign as r²SCAN+rVV10."}, {"quantity": "segregation energy to the second atomic layer", "definition": "As for the value before, at this site.", "eV": {"r²SCAN+rVV10": -0.16, "HSE06-D3(BJ)": -0.48, "rev-vdW-DF2": 0.04, "RPBE": 0.05}, "agreement": "The slab's 3 methods with dispersion disagree on the sign, and span 0.52 eV, or 325% of r²SCAN+rVV10's value. RPBE, without dispersion, has the opposite sign to r²SCAN+rVV10."}, {"quantity": "segregation energy to the third atomic layer", "definition": "As for the value before, at this site.", "eV": {"r²SCAN+rVV10": 0.01, "HSE06-D3(BJ)": -0.02, "rev-vdW-DF2": 0.02, "RPBE": 0.02}, "agreement": "The slab's 3 methods with dispersion lie on both sides of zero, and span 0.04 eV."}, {"quantity": "segregation energy to the fourth atomic layer", "definition": "As for the value before, at this site.", "eV": {"r²SCAN+rVV10": -0.01, "HSE06-D3(BJ)": -0.01, "rev-vdW-DF2": -0.01, "RPBE": -0.01}, "agreement": "The slab's 3 methods with dispersion agree on the sign, and span 0.00 eV."}, {"quantity": "segregation energy to the top atomic layer, with that site's H gone to the gas as ½ H₂", "definition": "The energy of the slab with a bare B atom in its top layer and of half a H₂ molecule, less that of the wholly covered slab with the B atom in the fifth atomic layer.", "eV": {"r²SCAN+rVV10": -2.05, "HSE06-D3(BJ)": -2.54, "rev-vdW-DF2": -1.83, "RPBE": -1.99}, "agreement": "The slab's 3 methods with dispersion agree on the sign, and span 0.71 eV, or 35% of r²SCAN+rVV10's value. RPBE, without dispersion, has the same sign as r²SCAN+rVV10."}], "notes": ["HSE06-D3(BJ)'s values are less sure, since the program warned of the state “B in the fifth atomic layer” (gap may close)."], "states": {"about": "All of these are r²SCAN+rVV10's, unless a key names another method. An atom's number is its place in the cell, and a bonded neighbour is any atom within about 1.3 times the sum of the covalent radii, which at a saddle can be a mere contact. Atoms' moments are Hirshfeld's. A slab's gap and edges are those of the whole thin slab at its k-points, surface states and underside included, so they aren't the material's own. Those points omit Γ, so they can overstate even the slab's gap, and serve only to compare states. Where a molecule has no bound empty level, its LUMO is a state of its box. The dipole is the whole cell's, and is positive where its positive end is on top.", "each": [{"state": "B in the top atomic layer", "formula": "BSi₆₃C₆₄H₃₂", "forms_relaxed_by_dft": 2, "bonded_neighbours_Å": {"B6": "H150 1.27, C20 1.65, C8 1.65, C4 1.66"}, "bader_charges_e": {"B6": 1.86}, "moments_muB": {"cell": 1.0, "H150": 0.18, "C4": 0.12}, "gap_eV": {"r²SCAN+rVV10": 0.49, "HSE06-D3(BJ)": 0.94}, "band_edges_from_the_vacuum_eV": {"r²SCAN+rVV10": {"highest_filled": -5.45, "lowest_empty": -4.96}, "HSE06-D3(BJ)": {"highest_filled": -5.82, "lowest_empty": -4.88}}, "dipole_e_Å": -0.07, "positions_Å": "C4 7.80 1.95 17.86; B6 6.28 2.59 17.65; C8 6.19 4.23 17.86; C20 5.37 1.92 16.45; H150 5.78 2.18 18.75"}, {"state": "B in the second atomic layer", "formula": "BSi₆₃C₆₄H₃₂", "forms_relaxed_by_dft": 4, "bonded_neighbours_Å": {"B21": "C3 1.60, C35 1.63, C23 1.65"}, "bader_charges_e": {"B21": 1.9}, "moments_muB": {"cell": 1.0, "C20": 0.47}, "gap_eV": {"r²SCAN+rVV10": 1.1, "HSE06-D3(BJ)": 1.68}, "band_edges_from_the_vacuum_eV": {"r²SCAN+rVV10": {"highest_filled": -5.39, "lowest_empty": -4.3}, "HSE06-D3(BJ)": {"highest_filled": -5.76, "lowest_empty": -4.08}}, "dipole_e_Å": -0.01, "positions_Å": "C3 2.72 1.98 17.70; B21 3.21 2.66 16.34; C23 3.52 4.27 16.39; C35 2.70 1.95 14.96"}, {"state": "B in the third atomic layer", "formula": "BSi₆₃C₆₄H₃₂", "forms_relaxed_by_dft": 5, "bonded_neighbours_Å": {"B41": "C23 1.72, C55 1.73, C43 1.74, C40 1.87"}, "bader_charges_e": {"B41": 1.72}, "moments_muB": {"cell": 1.0, "C40": 0.11}, "gap_eV": {"r²SCAN+rVV10": 0.13, "HSE06-D3(BJ)": 0.4}, "band_edges_from_the_vacuum_eV": {"r²SCAN+rVV10": {"highest_filled": -5.42, "lowest_empty": -5.29}, "HSE06-D3(BJ)": {"highest_filled": -5.8, "lowest_empty": -5.4}}, "dipole_e_Å": -0.06, "positions_Å": "C23 3.61 4.44 16.28; C40 6.13 4.43 14.88; B41 4.37 5.06 14.87; C43 4.43 6.80 14.88; C55 3.61 4.44 13.44"}, {"state": "B in the fourth atomic layer", "formula": "BSi₆₃C₆₄H₃₂", "forms_relaxed_by_dft": 5, "bonded_neighbours_Å": {"B57": "C39 1.73, C71 1.73, C59 1.74, C55 1.85"}, "bader_charges_e": {"B57": 1.72}, "moments_muB": {"cell": 1.0}, "gap_eV": {"r²SCAN+rVV10": 0.11, "HSE06-D3(BJ)": 0.35}, "band_edges_from_the_vacuum_eV": {"r²SCAN+rVV10": {"highest_filled": -5.37, "lowest_empty": -5.26}, "HSE06-D3(BJ)": {"highest_filled": -5.77, "lowest_empty": -5.41}}, "dipole_e_Å": -0.02, "positions_Å": "C39 0.96 4.44 14.76; C55 3.46 4.43 13.34; B57 1.72 5.05 13.33; C59 1.77 6.80 13.34; C71 0.95 4.44 11.91"}, {"state": "B in the fifth atomic layer", "formula": "BSi₆₃C₆₄H₃₂", "forms_relaxed_by_dft": 5, "bonded_neighbours_Å": {"B73": "C87 1.74, C55 1.74, C75 1.74, C72 1.84"}, "bader_charges_e": {"B73": 1.72}, "moments_muB": {"cell": 1.0}, "gap_eV": {"r²SCAN+rVV10": 0.11, "HSE06-D3(BJ)": 0.35}, "band_edges_from_the_vacuum_eV": {"r²SCAN+rVV10": {"highest_filled": -5.33, "lowest_empty": -5.22}, "HSE06-D3(BJ)": {"highest_filled": -5.74, "lowest_empty": -5.4}}, "dipole_e_Å": 0.02, "positions_Å": "C55 3.62 4.44 13.23; C72 6.12 4.43 11.80; B73 4.38 5.06 11.80; C75 4.43 6.80 11.80; C87 3.62 4.44 10.37"}, {"state": "B in the top atomic layer, without that site's H", "formula": "BSi₆₃C₆₄H₃₁", "forms_relaxed_by_dft": 1, "bonded_neighbours_Å": {"B9": "C8 1.58, C23 1.59, C11 1.62"}, "bader_charges_e": {"B9": 1.98}, "gap_eV": {"r²SCAN+rVV10": 3.25, "HSE06-D3(BJ)": 3.87}, "band_edges_from_the_vacuum_eV": {"r²SCAN+rVV10": {"highest_filled": -5.43, "lowest_empty": -2.17}, "HSE06-D3(BJ)": {"highest_filled": -5.8, "lowest_empty": -1.93}}, "dipole_e_Å": 0.02, "positions_Å": "C8 6.01 4.43 17.85; B9 4.63 5.12 17.48; C11 4.49 6.70 17.82; C23 3.61 4.43 16.47"}, {"state": "H₂ in the gas", "formula": "H₂", "bonded_neighbours_Å": {"H1": "H2 0.74"}, "bader_charges_e": {"H1": 0.0}, "homo_lumo_gap_eV": {"r²SCAN+rVV10": 10.91, "HSE06-D3(BJ)": 11.48}}]}, "notes_on_the_results": {"doubts": ["In the deep reference the dopant's carrier is spread out, while with the dopant in some shallower sites it's trapped on one other atom. Those values include that trapping, which a hybrid tends to favour.", "As DFT relaxed the state “B in the second atomic layer”, C20–B21 parted.", "The slab is bonded otherwise in the state “B in the second atomic layer” than in “B in the fifth atomic layer” (C20–B21 parted), so the energy between them includes that rebuilding."]}, "run_times": ["r²SCAN+rVV10 relaxation in our DFT code, with the learned potential PET-MAD choosing the steps, 22 runs (159 to 160 atoms): 67 to 904 s each on 16 vCPUs (AMD EPYC, AMD EPYC 9755, Intel Xeon).", "r²SCAN+rVV10 single point in our DFT code, with a search for lower electronic states, 22 runs (159 to 160 atoms): 98 to 383 s each on 16 vCPUs (AMD EPYC, AMD EPYC 9755, Intel Xeon).", "r²SCAN+rVV10 relaxation of a molecule in our DFT code, with the learned potential PET-MAD choosing the steps (2 atoms): 15 s on 8 vCPUs (AMD EPYC).", "r²SCAN+rVV10 single point of a molecule in our DFT code, with a search for lower electronic states (2 atoms): 18 s on 8 vCPUs (AMD EPYC).", "rev-vdW-DF2 single point in our DFT code, with a search for lower electronic states, 6 runs (159 to 160 atoms): 89 to 260 s each on 16 vCPUs (AMD EPYC, Intel Xeon).", "RPBE single point in our DFT code, with a search for lower electronic states, 6 runs (159 to 160 atoms): 41 to 202 s each on 16 vCPUs (AMD EPYC, Intel Xeon).", "HSE06-D3(BJ) single point in our DFT code, with a search for lower electronic states, 6 runs (159 to 160 atoms): 392 to 1,402 s each on 16 vCPUs (AMD EPYC, Intel Xeon).", "ωB97M-V single point in our DFT code, with a search for lower electronic states (159 atoms): 2,293 s on 16 vCPUs (AMD EPYC).", "rev-vdW-DF2 single point of a molecule in our DFT code, with a search for lower electronic states (2 atoms): 9 s on 8 vCPUs (AMD EPYC).", "RPBE single point of a molecule in our DFT code, with a search for lower electronic states (2 atoms): 6 s on 8 vCPUs (AMD EPYC).", "HSE06-D3(BJ) single point of a molecule in our DFT code, with a search for lower electronic states (2 atoms): 9 s on 8 vCPUs (AMD EPYC).", "ωB97M-V single point of a molecule in our DFT code, with a search for lower electronic states (2 atoms): 22 s on 8 vCPUs (AMD EPYC)."]}